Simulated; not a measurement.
{"formula": "Sc5Cu4Al", "space_group": "P4/mmm", "property": "electron–phonon coupling and superconductivity", "method": {"name": "An attempt at harmonic phonons and their coupling to the electrons by linear response in r²SCAN, without spin–orbit coupling", "program": "dft", "known_error": "In our tests, several metals that have been made had an imaginary phonon in PBEsol, and of the 48 that didn't, three had one in r²SCAN."}, "structure": {"cell": {"a": 3.237, "c": 16.653}, "sites": [["Sc", "1a", 0, 0, 0], ["Sc", "2g", 0, 0, 0.195], ["Sc", "2g", 0, 0, 0.3889], ["Cu", "2h", 0.5, 0.5, 0.096], ["Cu", "2h", 0.5, 0.5, 0.2944], ["Al", "1d", 0.5, 0.5, 0.5]], "relaxed_in": "r²SCAN", "starting_structure": "a calculated one from the Alexandria database"}, "values": {"electron_phonon_coupling_lambda": null, "superconducting_temperature_K": null}, "ground_state": {"method": "r²SCAN", "program": "dft", "energy_above_hull_meV_per_atom": 6, "magnetic_order": "none"}, "notes_on_the_results": {"notes": ["No value is given. In r²SCAN it has an imaginary harmonic phonon, of 3.6i meV at q = (0.5, 0, 0) in the reciprocal axes of the cell that is given. The crystal may distort, or be held by its atoms' own motion, or the functional may be wrong. A mode this small can also come from too few k-points. In that phonon, Cu has 42% of the atoms' mean square displacement, Al 32% and Sc 26%. That displacement is 74% in the plane of a and b and 26% along c. Of the mean square motion between Cu and its nearest neighbours (Sc), 13% is along the bonds and the rest across them."]}, "run_times": {"this_property": ["r²SCAN single point, 2 runs (10 atoms): 10 s (50 k-points) and 26 s (484 k-points) on 4 vCPUs (Intel Xeon).", "r²SCAN relaxation (10 atoms, 256 k-points, 4 steps): 9 s on 16 vCPUs (Intel Xeon).", "r²SCAN DFPT electron–phonon coupling with its ground state, Boltzmann resistivity and Eliashberg equations, stopped early after an imaginary phonon (10 atoms, 432 k-points, 16-point q-mesh): 4.8 min on 60 vCPUs (Intel Xeon).", "Together these used 4.9 vCPU-hours."]}}